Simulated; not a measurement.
{"formula": "NaIn(TeO3)2", "space_group": "Pbca", "property": "relaxed structure and ground state", "method": {"name": "r²SCAN", "program": "dft", "spin_orbit_shift_from": {"band gap": "r²SCAN+SOC", "formation energy": "r²SCAN+SOC"}, "in_general": "The crystal is relaxed with density functional theory in a plane-wave PAW code, using r²SCAN, a meta-GGA functional, with spin. DFT starts from a learned potential's guess (PET-MAD or PET-OMat) where that lies near the starting structure, and from the starting structure too where the guess goes far. A few collinear magnetic orders are tried wherever a moment survives, and the relaxation keeps the starting symmetry unless such an order lowers it. All this is at 0 K, for perfectly ordered crystals, without zero-point energy, spin–orbit coupling, a Hubbard U or long-range dispersion forces."}, "values": {"volume_Å3_per_atom": 15.12, "density_g_per_cm3": 5.37, "formation_energy_eV_per_atom": -1.459, "cohesive_energy_eV_per_atom": 3.96, "band_gap_eV": 3.55, "least_direct_gap_eV": 3.55, "formation_energy_with_spin_orbit_eV_per_atom": -1.447, "band_gap_with_spin_orbit_eV": 3.51, "magnetic_order": "none"}, "structure": {"cell": {"a": 8.314, "b": 13.644, "c": 10.667}, "sites": [["Na", "8c", 0.1072, 0.1423, 0.2675], ["In", "8c", 0.2055, 0.0136, 0.0031], ["Te", "8c", 0.0305, 0.0813, 0.7183], ["Te", "8c", 0.1529, 0.745, 0.0176], ["O", "8c", 0.001, 0.5134, 0.6269], ["O", "8c", 0.0989, 0.7329, 0.6837], ["O", "8c", 0.1047, 0.5325, 0.1338], ["O", "8c", 0.1594, 0.1683, 0.0463], ["O", "8c", 0.1839, 0.5555, 0.8304], ["O", "8c", 0.236, 0.1385, 0.4757]], "relaxed_in": "r²SCAN", "starting_structure": "a measured one from the Crystallography Open Database", "before_relaxation": {"space_group": "Pbca", "cell": {"a": 8.265, "b": 13.568, "c": 10.673}, "sites": [["Na", "8c", 0.1225, 0.145, 0.2648], ["In", "8c", 0.2052, 0.013, 0.0023], ["Te", "8c", 0.0307, 0.0799, 0.7187], ["Te", "8c", 0.1513, 0.7446, 0.0192], ["O", "8c", 0.0008, 0.5136, 0.6263], ["O", "8c", 0.1062, 0.7336, 0.6857], ["O", "8c", 0.1076, 0.533, 0.1338], ["O", "8c", 0.1596, 0.1678, 0.0417], ["O", "8c", 0.1824, 0.5548, 0.8313], ["O", "8c", 0.2391, 0.139, 0.4761]]}}, "measured": ["Measured at 298 K: a = 8.265 Å, b = 13.568 Å and c = 10.673 Å (Bae et al., Inorganic Chemistry, 2014; COD 4341254). The relaxed volume is 1.1% larger. In the measured cell, the relaxed fractional coordinates put every atom within 0.14 Å of its measured place."], "notes_on_the_results": {"notes": ["Relaxed NaIn(TeO₃)₂: space group Pbca, 80 atoms in the primitive cell, 15.12 Å³ per atom, 5.37 g/cm³", "Neighbours: Na has 8 O at 2.43 to 3.16 Å. In has 6 O at 2.12 to 2.21 Å [InO₆ octahedron, angles 77 to 102°]. Te1 and Te2 have 3 O at 1.85 to 1.91 Å [TeO₃ trigonal pyramid]. O1 has 1 Te at 1.91 Å, 2 In at 2.18 and 2.21 Å and 1 Na at 2.75 Å. O2 has 1 Te at 1.85 Å and 2 Na at 2.47 and 3.11 Å. O3 has 1 Te at 1.90 Å, 1 In at 2.12 Å (Te–O–In 117°) and 2 Na at 2.54 and 3.16 Å. O4 and O6 have 1 Te at 1.89 to 1.90 Å, 1 In at 2.15 to 2.19 Å and 1 Na at 2.43 to 2.47 Å. O5 has 1 Te at 1.89 Å, 1 In at 2.14 Å (Te–O–In 134°) and 1 Na at 2.85 Å. The shortest Na–Te distance is 3.26 Å, Na–In 3.42 Å and In–In 3.44 Å.", "Formation energy: −1.459 eV per atom, from bcc Na (space group Im-3m), tetragonal In (space group I4/mmm), trigonal Te (space group P3_121) and O₂ molecules.", "Magnetism: no moments survive from a start with parallel spins.", "Band gap (r²SCAN): 3.55 eV, direct, at Γ.", "Band gap in r²SCAN, with spin–orbit coupling: 3.51 eV, against 3.55 eV without it. With it the gap is direct, or nearly so.", "In r²SCAN the coupling raises the formation energy by 0.012 eV per atom, to −1.447."]}, "run_times": {"this_calculation": ["The learned potential PET-MAD, first guess at the structure, which DFT may not use (80 atoms): 17 s on 4 vCPUs (AMD EPYC).", "r²SCAN single point, 3 runs (80 atoms): from 14 s (8 k-points) to 50 s (36 k-points) on 16 vCPUs, summing to 1.9 min.", "r²SCAN relaxation (80 atoms, 12 k-points, 8 steps): 39 s on 16 vCPUs (AMD EPYC).", "r²SCAN single point with band energies, 2 runs (80 atoms, 12 k-points): 31 s (bands at 5 k-points) and 63 s (bands at 52 k-points) on 16 vCPUs (AMD EPYC).", "r²SCAN+SOC single point with band energies (80 atoms, 8 k-points, bands at 11 k-points): 93 s on 16 vCPUs (AMD EPYC).", "Together these used 92 vCPU-minutes."]}}